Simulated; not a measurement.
{"formula": "Rb2TlNiF6", "space_group": "R-3", "property": "orbital make-up of the electronic states", "method": {"name": "r²SCAN+U (U = 2.4 eV on Ni), with Löwdin's projections of the states", "program": "our DFT code", "known_error": "In our tests on eleven compounds of Cr to Ni, VASP's U, which acts on other orbitals than our DFT code's, gave the d states 1 to 9 points more of the valence edge, in one made the lowest empty state another band's, and moved the d states' centre up by up to 0.4 eV and the anion's p down by up to 0.6 in the five where those were compared, while another choice of orbitals often changes a share by 10 to 60% of itself."}, "notes": ["Our DFT code projects the states on free atoms' orbitals, made orthogonal by Löwdin's method, and our own script averages over energy, so counts and shares are approximate.", "A shell's centre is the mean energy of the middle 80% of its filled states, over all its element's atoms, and its marks are the means around their 10% and 90% points. Its count includes its share of the bonds, so a formally empty shell has one too.", "What a shell has below the lowest energy that is counted, as in the 2s bands of N, O and F, is left out, so its count can be short.", "Energies are from the valence-band top, and states are counted down to −12 eV, or −17 for Rb 4p and Tl 6s. A shell may have gaps between its marks, so its centre is a mean and needn't be a level. Weight in a distant band can pull a mark far out, and the centre too.", "The U lowers the filled states of the shell that it acts on and raises the empty ones, so these figures depend on its size.", "The shares of the highest filled and the lowest empty state are means over any states that are degenerate with them. Those within 0.3 eV can differ, since a flatter band nearby can outweigh that state.", "The rest of the states lies in shells that aren't named, such as most elements' outer s, or in no orbital, as between the atoms. Most metals' empty p shells aren't projected on, so their neighbours' counts and shares take in part of that weight.", "These states are calculated without spin–orbit coupling, which would split Rb 4p and Tl 6p.", "The remaining notes are on the crystal's structure and ground state.", "In our tests on five chlorides and bromides, the gap in r²SCAN with a U was up to 1.5 eV too narrow. We have tested no fluoride, whose gap may be several eV too narrow.", "r²SCAN+U can choose the wrong magnetic order, or give one to a crystal that really has none."], "caution": "The crystal's structure or ground state is in some doubt; see the notes after the results.", "values": {"filled_shells": {"Rb 4p": {"electrons_per_atom": 6.0, "centre_eV": -9.67, "lower_mark_eV": -9.9, "upper_mark_eV": -9.4}, "Tl 6s": {"electrons_per_atom": 1.2, "centre_eV": -3.83, "lower_mark_eV": -8.0, "upper_mark_eV": -0.3}, "Tl 6p": {"electrons_per_atom": 0.5, "centre_eV": -5.13, "lower_mark_eV": -8.9, "upper_mark_eV": -2.5}, "Ni 3d": {"electrons_per_atom": 8.1, "centre_eV": -2.88, "lower_mark_eV": -5.5, "upper_mark_eV": -1.5}, "F 2p": {"electrons_per_atom": 5.7, "centre_eV": -3.9, "lower_mark_eV": -5.8, "upper_mark_eV": -2.3}}, "shares_within_0.3_eV_of_the_valence_band_top_percent": {"F 2p": 45, "Tl 6s": 42, "Ni 3d": 9, "the rest": 4}, "shares_within_0.3_eV_of_the_conduction_band_bottom_percent": {"Tl 6s": 49, "F 2p": 29, "Ni 3d": 2, "the rest": 20}, "shares_of_the_highest_filled_state_percent": {"F 2p": 47, "Tl 6s": 41, "Ni 3d": 10, "the rest": 2}, "shares_of_the_lowest_empty_state_percent": {"Tl 6s": 47, "F 2p": 26, "the rest": 26}}, "structure": {"cell": {"a": 6.148, "c": 30.96}, "sites": [["Rb", "6c", 0, 0, 0.1207], ["Rb", "6c", 0, 0, 0.3707], ["Tl", "3a", 0, 0, 0], ["Tl", "3b", 0, 0, 0.5], ["Ni", "6c", 0, 0, 0.2442], ["F", "18f", 0.0129, 0.4847, 0.8711], ["F", "18f", 0.0333, 0.4817, 0.3877]], "relaxed_in": "r²SCAN+U (U = 2.4 eV on Ni)", "starting_structure": "a calculated one from the Open Quantum Materials Database"}, "ground_state": {"method": "r²SCAN+U", "program": "our DFT code", "energy_above_hull_meV_per_atom": 56, "magnetic_order": "antiferromagnetic"}, "notes_on_the_results": {"notes": ["The highest energy at which Rb 4p holds most of the states is −9.45 eV, with no empty range between that and the next filled states.", "The remaining notes are on the crystal's structure and ground state.", "The crystal's relaxation began in space group I4/m with 10 atoms in the primitive cell, and didn't keep that symmetry.", "Against the structure on which the magnetic orders were first compared, the lowest one's relaxation strains the crystal by up to 2.5% and shifts atoms by up to 0.36 Å."]}, "run_times": {"this_property": ["Our DFT code, r²SCAN+U single point with density of states (40 atoms, 108 k-points, 363-point k-mesh for the density of states, spin-polarised): 15 min on 16 vCPUs (Intel Xeon)."]}}